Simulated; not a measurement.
{"formula": "Sr2La2CuMnO8", "space_group": "Pmmm", "property": "altermagnetism and spin splitting", "method": {"name": "r²SCAN+U (U = 3 eV on Cu and 1.7 eV on Mn)", "program": "dft", "known_error": "Its classing of a given order agreed with a second analysis for all 137 antiferromagnets in our tests, so it is as sure as the calculated order and structure."}, "notes": ["In the calculated order, spins are opposed in all of the Cu–Cu pairs at 3.84 Å and in none of the Mn–Mn pairs at 3.84 Å. The real crystal's pattern can be another.", "The remaining notes are on the crystal's structure and ground state.", "r²SCAN+U can choose the wrong magnetic order, or give one to a crystal that really has none.", "With a U, an order of the d orbitals can distort a crystal far more than it really does."], "caution": "The crystal's structure or ground state is in some doubt; see the notes after the results.", "values": {"is_altermagnet": false, "largest_spin_moment_within_a_sphere_μB": 3.16}, "structure": {"cell": {"a": 3.843, "b": 3.892, "c": 12.386}, "sites": [["Sr", "2q", 0, 0, 0.3625], ["La", "2t", 0.5, 0.5, 0.1427], ["Cu", "1a", 0, 0, 0], ["Mn", "1h", 0.5, 0.5, 0.5], ["O", "1b", 0.5, 0, 0], ["O", "1d", 0.5, 0, 0.5], ["O", "1e", 0, 0.5, 0], ["O", "1g", 0, 0.5, 0.5], ["O", "2q", 0, 0, 0.1667], ["O", "2t", 0.5, 0.5, 0.3326]], "relaxed_in": "r²SCAN+U (U = 3 eV on Cu and 1.7 eV on Mn)", "starting_structure": "a calculated one from the Alexandria database"}, "ground_state": {"method": "r²SCAN+U", "program": "dft", "energy_above_hull_meV_per_atom": 59, "magnetic_order": "antiferromagnetic"}, "notes_on_the_results": {"notes": ["It isn't an altermagnet, since a translation takes one spin's atoms to the other's, which makes the two spins' bands the same at every k-point. None of the orders that were searched is one.", "The remaining notes are on the crystal's structure and ground state.", "The crystal's structure is within 0.1 Å of space group P4/mmm.", "The crystal's relaxation began in space group P4/mmm with 14 atoms in the primitive cell, and didn't keep that symmetry.", "The crystal comes out as a metal with its U, which suits insulators: a U favours moments, and an order of charges or orbitals that would open a gap can be missed."]}}